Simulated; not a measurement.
{"material": "amorphous SiO₂/largely crystalline HfO₂ with an oxide layer of 75% Nb and 25% Zr", "family": "dipole layers between amorphous silica and largely crystalline hafnia", "design": {"dopant": "Nb", "codopant": "Zr", "share": 25}, "added_cations_1e14_per_cm2": {"Nb": 5.44, "Zr": 1.81}, "method": "Learned potentials made this structure. NEP89 quenched the two films, and PET-MAD relaxed them, and then, with every mass set to 25 u, melted the middle of the stack at 5000 K, held it at 3200 K for 4.5 ps, cooled it to 1400 K in 9 ps and then to 100 K, and relaxed it. r²SCAN at 500 eV (PAW, Γ point, dipole correction) then relaxed it for up to 12 steps, towards 0.12 eV/Å. Atoms tagged 0 stayed where the potentials put them, and those tagged 2 moved as one body. The undoped stacks' and crystalline oxides' values were calculated beforehand in the DFT code, with the same PAW files. A threshold shift is the vacuum step of a blank, which is the same stack with a layer of HfO₂, less this stack's.", "check_against_measurements": "This method missed its check: for six elements, differences between mean shifts were 0.32 V off, where 0.25 was allowed and predicting no change gives 0.44. That supports a large change's direction, and not its size. The other quantities are unchecked. No measured shift was compared for Nb. No measured shift was compared for Zr.", "limits": "There is no silicon channel, gate metal or fixed charge, and the layer was put at the interface by hand. The potentials have no explicit long-range electrostatics. PET-MAD's energies favour large dipoles more than r²SCAN's do, so it probably exaggerates differences between layers. The slab's free faces can set its gap. The melt's height is fixed by an assumed volume for each oxide, which the added thickness mostly repeats.", "note": "This is one small glass. Its step scatters from glass to glass by 0.6 to 1.2 V, depending on the layer, so only the mean of many is a prediction. A state's shares are as the DFT code divides it among the atoms, and another division would give other shares.", "zero_of_the_shifts": "The blank only adds HfO₂ to HfO₂, which should shift nothing, yet its vacuum step lies 0.26 ± 0.05 V from that of the stack with no layer, for an unknown cause. So the zero of these shifts is unsure by about that much, and those from the blank were mostly more negative than the measured ones. This layer's mean shift is negative from the blank and positive from the stack with no layer, so the calculation doesn't show which way it moves a threshold.", "threshold_shift_of_all_cells_V": {"mean": -0.156, "standard_error": 0.06, "cells": 126, "mean_from_the_stack_with_no_layer": 0.112}, "r2SCAN": {"vacuum_step_hafnia_less_silica_eV": -1.431, "slab_gap_eV": 3.572, "highest_filled_state_shares": {"Si": 0.0, "O": 0.95, "Hf": 0.05, "Zr": 0.0, "Nb": 0.0}, "lowest_empty_state_shares": {"Si": 0.0, "O": 0.34, "Hf": 0.07, "Zr": 0.0, "Nb": 0.58}, "threshold_shift_V": 0.19, "largest_force_left_eV_per_angstrom": 0.094, "dopants": {"Nb": {"effective_coordination_number": 4.3, "oxygen_bond_angstrom": 1.889, "share_of_its_oxygens_on_Si": 0.5, "share_of_its_oxygens_on_Hf": 0.25}, "Zr": {"effective_coordination_number": 5.74, "oxygen_bond_angstrom": 2.101, "share_of_its_oxygens_on_Si": 0.18, "share_of_its_oxygens_on_Hf": 0.64}}, "Si_O_Si_bridges": 39, "oxygens_on_one_Si": 18, "O_O_bonds": 0}, "structure_from_the_learned_potentials": {"cell_angstrom": [10.5, 10.5, 30.0], "elements": "Si Si O O O O Si Si O Si Si Si O O Si O O O O O Si Si Si O Si Si O O Si Si O Si O O O O O Si Si O O O O O O O O O O O Si O Si O O O Si O O O Si O O O O O O O O Si Si O O O O O Hf Hf Hf O O O Hf O O O O O Hf O Hf O Hf O O O O Hf O O Hf O Hf Hf Hf O O Hf Hf O Hf O O O O O Hf O O O O O Hf Hf Hf O Hf O Hf O O O O O O Hf O O O O O Hf O Hf Zr O O Nb Zr O O O O O O O O Nb O O Nb O O O Nb Nb O O O O Nb", "tags": "111011101000100000101010100111110001000011100110010010100101111001100101112111111212122221212121122212221112112222121112212121122211112222221121111111111111111111111111111", "positions_angstrom": [[4.021, 8.778, 12.343], [8.167, 1.016, 9.347], [2.102, 5.796, 9.784], [2.651, 1.291, 7.374], [4.31, 10.356, 12.694], [1.711, 4.893, 18.793], [1.033, 0.091, 16.74], [8.625, 1.405, 6.264], [3.241, 0.224, 20.268], [2.862, 2.906, 7.304], [1.826, 6.92, 8.657], [10.411, 3.842, 6.215], [7.483, 7.276, 13.16], [6.499, 3.457, 7.538], [7.624, 4.631, 7.582], [4.256, 3.054, 6.383], [7.015, 5.874, 6.758], [8.949, 10.359, 5.842], [6.564, 1.158, 13.723], [7.37, 8.236, 5.716], [0.137, 0.547, 11.213], [3.783, 0.12, 7.412], [3.007, 4.48, 10.116], [3.461, 9.398, 6.38], [6.978, 8.182, 11.865], [7.291, 8.768, 8.922], [8.755, 1.414, 7.908], [8.993, 4.654, 13.426], [9.932, 3.205, 12.499], [7.969, 3.918, 10.406], [0.346, 2.046, 11.678], [5.371, 4.327, 11.954], [2.096, 7.242, 5.511], [6.136, 8.044, 8.032], [7.091, 1.838, 5.778], [5.048, 2.783, 12.276], [9.135, 4.276, 7.128], [0.604, 6.722, 5.998], [6.324, 7.329, 6.569], [3.176, 3.6, 8.763], [8.944, 2.142, 13.29], [10.042, 10.25, 12.525], [7.568, 2.364, 10.044], [7.843, 4.937, 9.146], [9.776, 2.42, 5.633], [7.456, 7.941, 10.33], [1.475, 8.418, 9.155], [1.421, 3.504, 6.798], [3.222, 7.095, 7.834], [9.402, 3.944, 11.108], [3.409, 7.758, 6.356], [8.639, 8.682, 7.963], [7.693, 3.432, 16.746], [4.869, 7.239, 5.847], [3.151, 8.653, 11.026], [10.0, 7.893, 5.734], [8.78, 8.806, 6.315], [1.526, 0.114, 10.483], [7.026, 10.352, 9.17], [4.669, 1.856, 15.576], [2.203, 3.439, 12.856], [6.937, 4.482, 11.547], [2.342, 3.565, 11.242], [5.224, 0.85, 7.187], [3.758, 9.966, 8.872], [0.709, 3.78, 13.335], [4.463, 4.92, 10.755], [0.204, 5.249, 5.378], [0.657, 6.54, 7.616], [2.488, 9.486, 9.843], [5.748, 2.313, 6.666], [9.406, 0.405, 10.161], [10.11, 9.894, 16.88], [1.253, 2.664, 20.952], [7.95, 2.46, 24.617], [6.372, 9.364, 21.018], [2.852, 8.903, 19.227], [10.314, 4.261, 20.393], [10.372, 7.595, 20.452], [3.071, 4.718, 13.414], [2.49, 6.635, 15.491], [2.7, 5.965, 24.61], [5.727, 7.612, 20.217], [10.392, 2.463, 24.56], [4.414, 4.074, 19.557], [7.952, 5.959, 24.612], [2.693, 9.464, 24.614], [10.345, 7.716, 22.603], [9.096, 7.712, 24.189], [5.537, 5.128, 13.41], [6.509, 9.46, 23.089], [8.816, 8.282, 19.394], [9.097, 0.709, 24.192], [10.37, 2.892, 18.838], [7.623, 4.207, 22.8], [4.85, 9.064, 19.09], [2.985, 8.03, 17.417], [3.844, 0.712, 24.19], [5.096, 0.71, 22.605], [7.625, 0.708, 22.803], [8.577, 9.7, 18.069], [5.096, 7.71, 22.603], [3.844, 7.713, 24.186], [3.846, 4.212, 24.191], [8.285, 1.915, 19.244], [8.257, 9.786, 14.854], [9.682, 0.524, 19.561], [1.26, 5.965, 23.083], [1.463, 6.495, 17.296], [1.108, 5.85, 21.064], [6.51, 5.959, 23.088], [7.624, 7.712, 22.801], [5.096, 4.211, 22.606], [10.347, 0.712, 22.604], [9.543, 5.924, 19.582], [10.392, 5.964, 24.557], [6.371, 4.355, 19.832], [0.7, 1.654, 16.324], [4.854, 1.296, 18.352], [2.374, 7.716, 22.795], [2.375, 0.715, 22.798], [1.096, 9.361, 20.887], [6.509, 2.458, 23.09], [5.32, 0.439, 20.17], [1.257, 9.465, 23.084], [6.406, 2.252, 20.557], [1.14, 0.777, 20.196], [10.388, 9.465, 24.559], [1.26, 2.464, 23.086], [2.698, 2.464, 24.615], [7.454, 8.371, 17.105], [6.363, 5.875, 21.089], [5.14, 7.006, 15.258], [2.108, 9.997, 15.725], [5.134, 9.46, 24.557], [9.097, 4.209, 24.187], [5.14, 2.46, 24.563], [5.142, 5.964, 24.563], [7.945, 9.461, 24.622], [2.374, 4.214, 22.8], [6.583, 6.264, 18.767], [2.978, 5.143, 20.3], [10.346, 4.21, 22.601], [3.528, 8.613, 15.504], [6.836, 8.314, 15.183], [5.269, 9.536, 15.342], [3.267, 8.123, 13.581], [7.499, 5.309, 14.041], [8.413, 6.502, 17.715], [0.983, 4.677, 16.309], [6.379, 3.507, 17.817], [8.38, 3.702, 20.231], [2.732, 2.67, 17.732], [7.138, 0.301, 18.934], [7.778, 6.378, 15.577], [1.663, 0.019, 18.306], [5.385, 7.998, 11.992], [8.36, 0.325, 13.353], [7.168, 3.763, 15.267], [8.308, 1.999, 17.206], [3.924, 5.59, 14.842], [3.746, 6.952, 20.144], [2.875, 2.133, 13.518], [7.356, 9.724, 12.168], [1.014, 3.204, 17.321], [4.739, 1.43, 13.602], [10.183, 7.098, 17.006], [1.27, 7.581, 19.093], [8.693, 4.552, 17.316], [4.179, 4.477, 16.244], [4.571, 2.655, 17.213]]}, "structure_after_r2SCAN": {"cell_angstrom": [10.5, 10.5, 30.0], "elements": "Si Si O O O O Si Si O Si Si Si O O Si O O O O O Si Si Si O Si Si O O Si Si O Si O O O O O Si Si O O O O O O O O O O O Si O Si O O O Si O O O Si O O O O O O O O Si Si O O O O O Hf Hf Hf O O O Hf O O O O O Hf O Hf O Hf O O O O Hf O O Hf O Hf Hf Hf O O Hf Hf O Hf O O O O O Hf O O O O O Hf Hf Hf O Hf O Hf O O O O O O Hf O O O O O Hf O Hf Zr O O Nb Zr O O O O O O O O Nb O O Nb O O O Nb Nb O O O O Nb", "tags": "111011101000100000101010100111110001000011100110010010100101111001100101112111111212122221212121122212221112112222121112212121122211112222221121111111111111111111111111111", "positions_angstrom": [[4.078, 9.01, 12.291], [8.198, 0.989, 9.347], [2.104, 5.794, 9.779], [2.651, 1.291, 7.374], [4.268, 10.596, 12.656], [1.939, 5.34, 18.666], [1.197, 0.497, 16.731], [8.625, 1.405, 6.264], [3.429, 0.598, 20.253], [2.862, 2.906, 7.304], [1.826, 6.92, 8.657], [10.411, 3.842, 6.215], [7.446, 7.699, 13.245], [6.499, 3.457, 7.538], [7.624, 4.631, 7.582], [4.256, 3.054, 6.383], [7.015, 5.874, 6.758], [8.949, 10.359, 5.842], [6.617, 1.403, 13.607], [7.37, 8.236, 5.716], [0.163, 0.588, 11.08], [3.783, 0.12, 7.412], [3.064, 4.517, 10.105], [3.461, 9.398, 6.38], [7.051, 8.475, 11.844], [7.291, 8.768, 8.922], [8.755, 1.414, 7.908], [9.062, 5.368, 13.466], [10.096, 3.243, 12.225], [8.01, 3.967, 10.422], [0.323, 2.163, 11.262], [5.42, 4.533, 11.967], [2.096, 7.242, 5.511], [6.136, 8.044, 8.032], [7.091, 1.838, 5.778], [5.005, 3.054, 12.436], [9.135, 4.276, 7.128], [0.604, 6.722, 5.998], [6.324, 7.329, 6.569], [3.176, 3.6, 8.763], [9.002, 2.449, 13.128], [10.139, 10.519, 12.519], [7.741, 2.366, 10.115], [7.843, 4.937, 9.146], [9.776, 2.42, 5.633], [7.551, 8.022, 10.359], [1.479, 8.414, 9.162], [1.421, 3.504, 6.798], [3.222, 7.095, 7.834], [9.446, 4.211, 11.098], [3.409, 7.758, 6.356], [8.639, 8.682, 7.963], [7.829, 3.843, 16.792], [4.869, 7.239, 5.847], [3.093, 8.732, 11.08], [10.0, 7.893, 5.734], [8.78, 8.806, 6.315], [1.559, 0.166, 10.398], [7.026, 10.352, 9.17], [4.846, 2.191, 15.598], [2.309, 3.628, 12.92], [6.968, 4.505, 11.535], [2.478, 3.63, 11.302], [5.224, 0.85, 7.187], [3.758, 9.966, 8.872], [0.732, 3.835, 13.195], [4.515, 5.027, 10.708], [0.204, 5.249, 5.378], [0.657, 6.54, 7.616], [2.49, 9.493, 9.823], [5.748, 2.313, 6.666], [9.436, 0.274, 10.077], [10.269, 10.302, 16.844], [1.391, 2.996, 20.978], [8.154, 2.793, 24.652], [6.568, 9.722, 21.048], [3.064, 9.279, 19.186], [10.436, 4.613, 20.46], [10.582, 7.959, 20.464], [3.048, 4.96, 13.501], [2.59, 7.006, 15.472], [2.904, 6.298, 24.646], [5.912, 7.983, 20.245], [10.596, 2.796, 24.595], [4.556, 4.441, 19.638], [8.156, 6.292, 24.647], [2.897, 9.797, 24.65], [10.549, 8.049, 22.638], [9.3, 8.045, 24.225], [5.578, 5.498, 13.318], [6.714, 9.793, 23.125], [9.056, 8.682, 19.4], [9.301, 1.042, 24.227], [10.533, 3.364, 18.842], [7.827, 4.54, 22.835], [5.059, 9.453, 19.094], [3.146, 8.435, 17.372], [4.048, 1.044, 24.225], [5.3, 1.043, 22.64], [7.829, 1.041, 22.839], [8.776, 10.1, 18.088], [5.3, 8.042, 22.638], [4.048, 8.046, 24.222], [4.05, 4.545, 24.227], [8.468, 2.31, 19.258], [8.324, 10.156, 14.822], [9.902, 0.947, 19.523], [1.464, 6.298, 23.119], [1.571, 6.908, 17.248], [1.303, 6.176, 21.079], [6.714, 6.292, 23.124], [7.828, 8.044, 22.837], [5.3, 4.543, 22.642], [10.551, 1.044, 22.639], [9.72, 6.295, 19.645], [10.597, 6.297, 24.592], [6.501, 4.708, 19.901], [0.877, 2.068, 16.352], [5.042, 1.701, 18.371], [2.578, 8.048, 22.831], [2.579, 1.047, 22.834], [1.294, 9.717, 20.917], [6.713, 2.79, 23.125], [5.516, 0.803, 20.188], [1.461, 9.798, 23.12], [6.576, 2.617, 20.61], [1.352, 1.123, 20.214], [10.592, 9.798, 24.594], [1.464, 2.796, 23.122], [2.903, 2.797, 24.651], [7.575, 8.82, 17.163], [6.548, 6.244, 21.125], [5.261, 7.371, 15.304], [2.24, 10.39, 15.677], [5.339, 9.793, 24.592], [9.301, 4.542, 24.222], [5.345, 2.793, 24.599], [5.346, 6.297, 24.598], [8.149, 9.793, 24.658], [2.579, 4.546, 22.835], [6.737, 6.66, 18.815], [3.115, 5.603, 20.198], [10.55, 4.542, 22.637], [3.611, 8.967, 15.446], [6.913, 8.707, 15.25], [5.317, 9.96, 15.222], [3.479, 8.259, 13.567], [7.552, 5.731, 14.135], [8.534, 6.919, 17.748], [1.04, 5.087, 16.276], [6.513, 3.917, 17.859], [8.523, 4.075, 20.285], [2.907, 3.1, 17.719], [7.334, 0.69, 18.98], [7.854, 6.813, 15.679], [1.847, 0.391, 18.284], [5.458, 8.364, 11.804], [8.419, 0.62, 13.278], [7.316, 4.131, 15.304], [8.455, 2.41, 17.236], [4.023, 5.969, 14.774], [3.93, 7.381, 20.125], [2.908, 2.326, 13.661], [7.498, 10.018, 12.04], [1.165, 3.641, 17.315], [4.78, 1.612, 13.674], [10.293, 7.528, 17.033], [1.478, 7.939, 19.101], [8.809, 4.972, 17.367], [4.329, 4.848, 16.158], [4.73, 3.033, 17.209]]}, "run_times": ["melt and quench of 2 cells with the learned potential PET-MAD, 64 runs (171 atoms): 4,089 to 6,558 s each on 4 vCPUs (AMD EPYC).", "r²SCAN relaxation, 128 runs (171 atoms): 105 to 1,025 s each on 16 vCPUs (AMD EPYC, Intel Xeon).", "HSE06 single point, 4 runs (171 atoms): 503 to 756 s each on 16 vCPUs (AMD EPYC)."]}